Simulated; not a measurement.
{"formula": "SbSeI", "space_group": "Pnma", "property": "large polarons", "method": {"name": "r²SCAN+rVV10, by Fröhlich's model and Feynman's solution of it, from the band masses, the Born charges and the vibrations at Γ, with the response to a field in r²SCAN", "program": "dft", "known_error": "In our tests on six simple semiconductors and halides, the electrons' coupling lay within 20% of the value that follows from measurements in five (listed by Devreese, arXiv:cond-mat/0004497) and was half of it in CuCl (whose measured phonon we took from memory), and holes, edges of d or f bands and compounds of Pb, Bi or Po weren't tested."}, "notes": ["Spin–orbit coupling is left out. Where an edge is made of the levels of Sb or Se or I, other than s levels, it can change that carrier's mass severalfold, and the other values change with the mass.", "Masses are in electron masses, at the polar phonons' energy from each band edge, and α is the Fröhlich coupling. The model leaves out short-range forces, which can trap a carrier whatever its α.", "Here k is in the reciprocal vectors of the cell that is given.", "The remaining notes are on the crystal's structure and ground state.", "The gap in r²SCAN+rVV10 is typically 20 to 30% too narrow, by our tests.", "With spin–orbit coupling a gap in r²SCAN+rVV10 is usually too narrow, so it needn't be nearer the real one than the gap without."], "caution": "Some of these results are doubtful; see the notes after them.", "structure": {"cell": {"a": 8.833, "b": 4.14, "c": 10.506}, "sites": [["Sb", "4c", 0.1151, 0.25, 0.1293], ["Se", "4c", 0.3355, 0.25, 0.4539], ["I", "4c", 0.0158, 0.25, 0.6744]], "relaxed_in": "r²SCAN+rVV10", "starting_structure": "a measured one from the Crystallography Open Database"}, "values": {"electron_frohlich_coupling": 1.46, "electron_polaron_binding_meV": 21, "electron_polaron_mass_m_e": 0.44, "hole_frohlich_coupling": null, "hole_polaron_binding_meV": null, "hole_polaron_mass_m_e": null, "mean_longitudinal_polar_phonon_meV": 14}, "ground_state": {"method": "r²SCAN+rVV10", "program": "dft", "energy_above_hull_meV_per_atom": 0, "magnetic_order": "none"}, "notes_on_the_results": {"notes": ["ε∞ is 9.77 and ε₀ is 62.3, and 1/ε∞ − 1/ε₀, as a mean over directions, is 0.0758. The longitudinal polar modes that screen most lie between 8 and 23 meV. One mean stands for them only roughly.", "Electrons, at a point near k = (0.37, 0, 0.43): the conductivity mass is 0.31, and α uses ⟨√m⟩² = 0.37. Summed over the polar modes, α is 1.46, and with a mean phonon of 14 meV the length √(ħ/2mω) is 27.2 Å. The polaron is bound by 20.6 meV, and its mass is 0.44. With the band's anisotropy, the coupling is taken to add to the polaron's mass as α = 1.82 would in a round band. By direction and band, the masses run from about 0.18 to 1.7 or more, so one mass stands for them only roughly.", "Holes, at a point near k = (0, 0, 0.43): the conductivity mass is 0.87, and α uses ⟨√m⟩² = 1.1. Summed over the polar modes, α is 2.56, and with a mean phonon of 14 meV the length √(ħ/2mω) is 15.3 Å. The polaron is bound by 38.2 meV, and its mass is 1.8. With the band's anisotropy, the coupling is taken to add to the polaron's mass as α = 3.33 would in a round band. By direction and band, the masses run from about 0.34 to 2.6 or more, so one mass stands for them only roughly. None of these numbers for the holes counts as a value, since in r²SCAN+rVV10 another valley at a point near k = (0.33, 0, 0.15), or a flat stretch of the band, lies within 0.05 eV of their edge, and the model leaves that out."]}, "run_times": {"this_property": ["r²SCAN+rVV10 finite-difference Γ-point phonons with their ground state (12 atoms, 40 k-points): 3.6 min on 16 vCPUs (AMD EPYC).", "r²SCAN DFPT permittivity and Born charges with their ground state (12 atoms, 40 k-points, further k-points of its own for the field's response): 53 s on 16 vCPUs (AMD EPYC).", "r²SCAN+rVV10 single point with band energies, 4 runs (12 atoms, 36 k-points): from 9 s (bands at 35 k-points) to 19 s (bands at 106 k-points) on 16 vCPUs (AMD EPYC), summing to 58 s.", "r²SCAN+rVV10 single point with band energies, 4 runs (12 atoms, 36 k-points): from 11 s (bands at 1 k-point) to 16 s (bands at 14 k-points) on 4 vCPUs (AMD EPYC), summing to 51 s.", "Together these used 91 vCPU-minutes."]}}